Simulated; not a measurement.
{"formula": "Y5Bi2Sb2", "space_group": "Cmce", "property": "Bader charges", "method": {"name": "r²SCAN+rVV10, with Bader's analysis of the density", "program": "our DFT code", "known_error": "In our tests on over 100 crystals, our DFT code's and VASP's mean charges of an element differed by 0.01 e in the median, and by about 0.3 e at most, in perchlorates, where our DFT code's match a calculation with all the electrons."}, "notes": ["Sites are numbered by element in the order of the structure's list, and are given only where an element's atoms differ by 0.05 e or more.", "A Bader charge is not an oxidation state: in a salt it's usually smaller, and in an alloy it also counts how the atoms share the space.", "Our own script averages the atoms' charges, and gives any maximum of the density on a bond between two like atoms of a non-metal or metalloid to those atoms.", "Electrons between the atoms, as in an electride, count as an atom's unless the density has a maximum there.", "The values leave out spin–orbit coupling."], "caution": "The crystal's structure or ground state is in some doubt; see the notes after the results.", "structure": {"cell": {"a": 15.389, "b": 8.211, "c": 8.211}, "sites": [["Y", "4a", 0, 0, 0], ["Y", "16g", 0.1335, 0.1584, 0.34], ["Bi", "8d", 0.2019, 0, 0], ["Sb", "8f", 0, 0.1444, 0.6429]], "relaxed_in": "r²SCAN+rVV10", "starting_structure": "a calculated one from the Alexandria database"}, "values": {"mean_charges_e": {"Y": 1.52, "Bi": -1.87, "Sb": -1.92}, "charges_of_unlike_sites_e": {"Y1": 1.45, "Y2": 1.53}, "mean_basin_volumes_Å3": {"Y": 18.3, "Bi": 45.1, "Sb": 38.7}}, "ground_state": {"method": "r²SCAN+rVV10", "program": "our DFT code", "energy_above_hull_meV_per_atom": 45, "magnetic_order": "ferromagnetic"}, "notes_on_the_results": {"notes": ["The remaining notes are on the crystal's structure and ground state.", "DFT often gives a metal weak moments that the real one lacks, so this one's may not be real."]}, "run_times": {"this_property": ["Our DFT code, r²SCAN+rVV10 single point with Bader charges (18 atoms, 192 k-points, spin-polarised): 2.8 min on 16 vCPUs (Intel Xeon)."]}}